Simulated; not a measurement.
{"material": "V₃Rh on H-terminated diamond(001)", "family": "contacts to diamond", "design": {"semiconductor": "diamond", "face": "(001)", "contact": "V3Rh", "termination": "H"}, "name": "V₃Rh on H-terminated diamond(001)", "semiconductor": "diamond", "semiconductor_face": "(001)", "contact": "V3Rh", "contact_structure": "relaxed from COD 1538188", "contact_space_group": "Pm-3n", "spin": "none, so any magnetic order is left out", "terminating_element": "H", "segregated_element": null, "method": "Periodic cells of alternating semiconductor and contact, each with two interfaces and its own orientation of the contact, which takes the strain. The learned potential PET-MAD chose each cell's endings and arrangement. Our DFT code then relaxed all but the semiconductor's middle in r²SCAN (PAW, 480 eV). A barrier joins r²SCAN's Fermi level to the bulk's HSE06 band edges through the electrostatic potential in that middle, with spin–orbit coupling in the valence edge. It and the interface energy are means of the cell's two interfaces. The interface energy is against the bulk semiconductor and the strained contact, whose strain energy is the learned potential's, at the chemical potentials given, which are in the middle of any range that is left free, and against the pure element for any added atoms. That with no reservoir has each cell at the potentials that favour it least, of those that the two crystals allow. A relaxation has settled once its forces are under 0.12 eV/Å and the next step promises under 0.03 eV, or once they are under 0.35 eV/Å and two steps have gained under 0.03 eV.", "check_against_measurements": {"summary": "This method failed its comparison with measurements on such contacts. Against published hole barriers of 38 contacts on bare or terminated diamond, it was 0.62 eV off (root mean square), and 0.31 eV too high on average. The difference between two contacts or terminations was 0.66 eV off, which ties with the 0.67 eV of predicting none. Compounds and interface energies are unchecked. That comparison came before terminated faces were made to keep their order, and a rerun of most of those cases was no better. The calculated gap is 5.30 eV, against a measured 5.47 (as quoted by Baumann and Nemanich, Journal of Applied Physics 83, 2072, 1998). So these values are this method's, and aren't known to be a real contact's.", "properties": {}}, "notes": ["with one cell, the barrier is that of the arrangement found, and another search could give a different one", "every interface is clean and at 0 K; the search lets the outer 3 to 4 Å of each crystal mix, which for a reactive metal can take up most or all of the contact, as that may be only 11 Å thick", "the search is short and can miss the lowest arrangement, and the barriers have no image lowering or band bending", "the k-mesh is shifted to leave out the zone's centre, so states at a band's very edge aren't sampled; a negative barrier means that the Fermi level lies in the band, and its size is rough", "VASP supplied the band edges' small steps from the k-mesh to the true extrema, and the spin–orbit shift", "each face has one terminating atom for each of its outer atoms, and the search favoured arrangements that keep that layer on it under the contact"], "electron_barrier_eV": 4.15, "hole_barrier_eV": 1.15, "hse06_band_gap_eV": 5.3, "interface_energy_J_per_m2": 2.92, "interface_energy_with_no_reservoir_J_per_m2": 2.99, "values_are": "means over the cells", "cells_without_a_result": 0, "barrier_standard_error_eV": 0.14, "barrier_standard_error_is": "from the 0.14 eV by which such a contact's cells usually scatter", "chemical_potentials_against_the_elements_eV": {"C": 0.0, "V": -0.24, "Rh": -0.73}, "cells": [{"contact_face": "(100)", "contact_strains_percent": [6.1, 6.1], "area_angstrom2": 25.4, "formula": "C68H8Rh6V17", "electron_barrier_eV": 4.15, "hole_barrier_eV": 1.15, "interface_energy_J_per_m2": 2.92, "k_mesh": [6, 6, 1], "largest_force_eV_per_angstrom": 0.135, "relaxation_settled": true, "thickest_mixed_layer_angstrom": 0.0, "contact_atoms": 23, "contact_atoms_over_3.6_angstrom_from_the_semiconductors": 19, "structure_from_the_learned_potential": {"lattice_angstrom": [[5.035, 0.0, 0.0], [0.0, 5.035, 0.0], [-1.304, 1.148, 31.786]], "species": ["V", "V", "V", "Rh", "H", "H", "H", "H", "C", "C", "C", "C", "C", "C", "C", "C", "C", "C", "C", "C", "C", "C", "C", "C", "C", "C", "C", "C", "C", "C", "C", "C", "C", "C", "C", "C", "C", "C", "C", "C", "C", "C", "C", "C", "C", "C", "C", "C", "C", "C", "C", "C", "C", "C", "C", "C", "C", "C", "C", "C", "C", "C", "C", "C", "C", "C", "C", "C", "C", "C", "C", "C", "C", "C", "C", "C", "H", "H", "H", "H", "V", "Rh", "V", "V", "Rh", "V", "V", "V", "Rh", "V", "V", "V", "V", "V", "Rh", "V", "Rh", "V", "V"], "cartesian_positions_angstrom": [[1.304, 2.637, -11.349], [2.835, 0.07, -10.324], [4.801, 0.076, -10.307], [3.846, 2.584, -10.319], [2.521, 2.511, -8.058], [-0.0, 2.514, -8.057], [2.518, 5.044, -8.048], [5.042, 5.03, -8.055], [2.073, 2.519, -7.052], [0.45, 2.515, -7.05], [2.062, 5.038, -7.036], [0.455, 0.002, -7.038], [2.423, 3.775, -6.24], [2.427, 1.265, -6.24], [0.094, 3.775, -6.242], [0.091, 1.262, -6.242], [3.778, 3.774, -5.427], [3.779, 1.256, -5.426], [1.257, 1.261, -5.253], [1.261, 3.776, -5.253], [3.777, 5.035, -4.496], [3.776, 2.515, -4.498], [1.26, -0.001, -4.406], [1.258, 2.521, -4.4], [2.518, 2.518, -3.561], [2.518, 0.0, -3.561], [0.0, 2.518, -3.561], [0.0, 0.0, -3.561], [2.518, 3.777, -2.67], [2.518, 1.259, -2.67], [0.0, 3.777, -2.67], [0.0, 1.259, -2.67], [3.777, 1.259, -1.78], [3.777, 3.777, -1.78], [1.259, 1.259, -1.78], [1.259, 3.777, -1.78], [3.777, 2.518, -0.89], [3.777, 5.036, -0.89], [1.259, 2.518, -0.89], [1.259, 5.036, -0.89], [0.0, 0.0, 0.0], [0.0, 2.518, 0.0], [2.518, 0.0, 0.0], [2.518, 2.518, 0.0], [0.0, 1.259, 0.89], [0.0, 3.777, 0.89], [2.518, 1.259, 0.89], [2.518, 3.777, 0.89], [1.259, 3.777, 1.78], [1.259, 1.259, 1.78], [3.777, 3.777, 1.78], [3.777, 1.259, 1.78], [1.259, 0.0, 2.67], [1.259, 2.518, 2.67], [3.777, 0.0, 2.67], [3.777, 2.518, 2.67], [2.518, 2.518, 3.561], [2.518, 0.0, 3.561], [5.036, 2.518, 3.561], [5.036, 0.0, 3.561], [2.517, 3.777, 4.404], [0.004, 3.777, 4.401], [0.005, 1.259, 4.493], [2.52, 1.259, 4.496], [1.26, 3.777, 5.254], [3.778, 3.776, 5.247], [1.262, 1.259, 5.426], [3.781, 1.259, 5.423], [3.783, 2.614, 6.238], [1.255, 4.944, 6.242], [3.778, 4.941, 6.239], [1.257, 2.61, 6.243], [2.523, 2.973, 7.032], [-0.0, 4.588, 7.049], [5.037, 2.97, 7.051], [2.516, 4.581, 7.034], [2.524, 2.512, 8.046], [5.034, 5.027, 8.061], [5.042, 2.532, 8.065], [2.514, 0.006, 8.046], [2.498, 0.292, 10.313], [5.014, 1.285, 10.314], [2.492, 2.264, 10.31], [-0.012, 3.795, 11.35], [2.51, 3.791, 12.426], [3.771, 1.278, 12.521], [1.254, 1.276, 12.527], [-0.005, 3.796, 13.533], [-0.006, 1.283, 14.768], [2.514, 0.032, 14.746], [2.511, 2.536, 14.746], [-0.003, 3.803, 15.895], [1.262, 1.28, 17.038], [3.766, 1.281, 17.04], [2.514, 3.794, 17.014], [-0.002, 3.796, 18.257], [-0.012, 1.28, 19.361], [2.509, 0.039, 19.247], [2.509, 2.559, 19.27]]}, "structure_relaxed_in_r2scan": {"lattice_angstrom": [[5.035, 0.0, 0.0], [0.0, 5.035, 0.0], [-1.326, 1.2, 32.074]], "species": ["V", "V", "V", "Rh", "H", "H", "H", "H", "C", "C", "C", "C", "C", "C", "C", "C", "C", "C", "C", "C", "C", "C", "C", "C", "C", "C", "C", "C", "C", "C", "C", "C", "C", "C", "C", "C", "C", "C", "C", "C", "C", "C", "C", "C", "C", "C", "C", "C", "C", "C", "C", "C", "C", "C", "C", "C", "C", "C", "C", "C", "C", "C", "C", "C", "C", "C", "C", "C", "C", "C", "C", "C", "C", "C", "C", "C", "H", "H", "H", "H", "V", "Rh", "V", "V", "Rh", "V", "V", "V", "Rh", "V", "V", "V", "V", "V", "Rh", "V", "Rh", "V", "V"], "cartesian_positions_angstrom": [[1.299, 2.591, -11.556], [2.82, 0.05, -10.512], [4.815, 0.05, -10.504], [3.824, 2.561, -10.574], [2.486, 2.518, -8.068], [0.032, 2.519, -8.068], [2.516, 5.03, -8.058], [5.033, 5.032, -8.057], [2.07, 2.518, -7.053], [0.45, 2.52, -7.054], [2.069, 5.034, -7.048], [0.45, 0.001, -7.048], [2.431, 3.775, -6.244], [2.429, 1.259, -6.244], [0.089, 3.776, -6.243], [0.091, 1.263, -6.244], [3.776, 3.776, -5.431], [3.777, 1.258, -5.433], [1.261, 1.257, -5.253], [1.26, 3.778, -5.254], [3.776, 5.034, -4.503], [3.778, 2.516, -4.502], [1.259, -0.0, -4.404], [1.259, 2.517, -4.405], [2.518, 2.518, -3.561], [2.518, 0.0, -3.561], [0.0, 2.518, -3.561], [0.0, 0.0, -3.561], [2.518, 3.777, -2.67], [2.518, 1.259, -2.67], [0.0, 3.777, -2.67], [0.0, 1.259, -2.67], [3.777, 1.259, -1.78], [3.777, 3.777, -1.78], [1.259, 1.259, -1.78], [1.259, 3.777, -1.78], [3.777, 2.518, -0.89], [3.777, 5.036, -0.89], [1.259, 2.518, -0.89], [1.259, 5.036, -0.89], [0.0, 0.0, 0.0], [0.0, 2.518, 0.0], [2.518, 0.0, 0.0], [2.518, 2.518, 0.0], [0.0, 1.259, 0.89], [0.0, 3.777, 0.89], [2.518, 1.259, 0.89], [2.518, 3.777, 0.89], [1.259, 3.777, 1.78], [1.259, 1.259, 1.78], [3.777, 3.777, 1.78], [3.777, 1.259, 1.78], [1.259, 0.0, 2.67], [1.259, 2.518, 2.67], [3.777, 0.0, 2.67], [3.777, 2.518, 2.67], [2.518, 2.518, 3.561], [2.518, 0.0, 3.561], [5.036, 2.518, 3.561], [5.036, 0.0, 3.561], [2.515, 3.777, 4.404], [-0.001, 3.777, 4.404], [0.0, 1.259, 4.503], [2.517, 1.259, 4.503], [1.258, 3.778, 5.254], [3.774, 3.775, 5.251], [1.259, 1.259, 5.433], [3.776, 1.259, 5.432], [3.78, 2.607, 6.244], [1.256, 4.948, 6.245], [3.776, 4.945, 6.241], [1.259, 2.607, 6.243], [2.519, 2.968, 7.045], [-0.003, 4.588, 7.053], [5.037, 2.968, 7.053], [2.517, 4.584, 7.046], [2.521, 2.516, 8.054], [5.035, 5.004, 8.069], [5.036, 2.552, 8.069], [2.517, -0.001, 8.056], [2.49, 0.282, 10.427], [5.006, 1.284, 10.487], [2.49, 2.281, 10.422], [-0.026, 3.797, 11.468], [2.493, 3.794, 12.482], [3.734, 1.276, 12.674], [1.26, 1.276, 12.675], [-0.025, 3.799, 13.646], [-0.027, 1.284, 14.898], [2.49, 0.057, 14.844], [2.49, 2.514, 14.846], [-0.026, 3.799, 15.992], [1.264, 1.272, 17.14], [3.721, 1.272, 17.139], [2.493, 3.794, 17.088], [-0.026, 3.798, 18.338], [-0.03, 1.282, 19.504], [2.489, 0.068, 19.309], [2.489, 2.541, 19.316]]}}], "notes_on_the_results": {"notes": ["the search could add or remove atoms at the chemical potentials given, as if from a reservoir, and the interface energy includes what that gained; had the two crystals been their only source, with pure elements left over, the same cells would give 2.99 J/m², or less if those elements reacted in turn"]}, "run_times": ["structure search with the learned potential PET-MAD (99 atoms): 673 s on 16 vCPUs (AMD EPYC).", "r²SCAN relaxation in our DFT code (99 atoms): 223 s on 16 vCPUs (AMD EPYC).", "r²SCAN single point in our DFT code (99 atoms): 171 s on 16 vCPUs (AMD EPYC)."]}